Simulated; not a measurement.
{"formula": "Sr3Cu2Zn4", "space_group": "P-6m2", "property": "orbital make-up of the electronic states", "method": {"name": "r²SCAN, with Löwdin's projections of the states", "program": "our DFT code", "known_error": "In our tests on 61 crystals, our DFT code and VASP agreed within 0.05 eV on a centre and 1 point on a share nine times in ten, but another choice of orbitals often changes a share by 10 to 60% of itself, and typically moves a centre by 0.1 eV, or by 0.3 for an early metal's d and 0.7 for a metal's p."}, "notes": ["Our DFT code projects the states on free atoms' orbitals, made orthogonal by Löwdin's method, and our own script averages over energy, so counts and shares are approximate.", "A shell's centre is the mean energy of the middle 80% of its filled states, over all its element's atoms, and its marks are the means around their 10% and 90% points. Its count includes its share of the bonds, so a formally empty shell has one too.", "In our tests against measurement (in arXiv:1505.05245 and arXiv:2007.11150), r²SCAN put the d states of Zn and Cd 1.6 to 3.2 eV too high.", "Energies are from the Fermi level, and states are counted down to −12 eV, or −17 for Zn 3d. A shell may have gaps between its marks, so its centre is a mean and needn't be a level. Weight in a distant band can pull a mark far out, and the centre too.", "Densities of states are of both spins, and are converged to about 5%, except beside narrow peaks and in dips. Those at the Fermi level are averaged over about 0.1 eV, so beside a steep edge they take in its tail.", "The empty d shell of Sr is projected on for the shares, and not for the counts.", "The d shell of Sr is wide enough to take in part of the neighbours' states, so its weight at the Fermi level can be too high."], "caution": "Some of these results are doubtful; see the notes after them.", "structure": {"cell": {"a": 4.373, "c": 26.327}, "sites": [["Sr", "2g", 0, 0, 0.0769], ["Sr", "2g", 0, 0, 0.2497], ["Sr", "2g", 0, 0, 0.414], ["Cu", "1c", "1/3", "2/3", 0], ["Cu", "1e", "2/3", "1/3", 0], ["Cu", "2h", "1/3", "2/3", 0.3321], ["Zn", "1d", "1/3", "2/3", 0.5], ["Zn", "1f", "2/3", "1/3", 0.5], ["Zn", "2h", "1/3", "2/3", 0.164], ["Zn", "2i", "2/3", "1/3", 0.1644], ["Zn", "2i", "2/3", "1/3", 0.332]], "relaxed_in": "r²SCAN", "starting_structure": "a calculated one from the Alexandria database"}, "values": {"filled_shells": {"Cu 3d": {"electrons_per_atom": 9.9, "centre_eV": -2.89, "lower_mark_eV": -3.3, "upper_mark_eV": -2.2}, "Zn 3d": {"electrons_per_atom": 10.0, "centre_eV": -7.43, "lower_mark_eV": -7.8, "upper_mark_eV": -7.1}}, "states_at_the_fermi_level_per_eV_per_atom": 0.61, "mean_states_per_eV_per_atom_in_ranges_from_the_fermi_level": {"−1.5 to 0 eV": 0.42, "−0.3 to 0 eV": 0.54, "0 to 0.3 eV": 0.66, "0 to 1.5 eV": 0.65}, "shares_at_the_fermi_level_percent": {"Sr 4d": 44, "Cu 3d": 2, "the rest": 54}, "states_at_the_fermi_level_per_eV_per_atom_of_its_element": {"Sr 4d": 0.81, "Cu 3d": 0.054, "Zn 3d": 0.006}}, "ground_state": {"method": "r²SCAN", "program": "our DFT code", "energy_above_hull_meV_per_atom": 29, "magnetic_order": "none"}, "notes_on_the_results": {"notes": ["Within 1.5 eV of the Fermi level the density of states, per eV and atom and averaged over about 0.1 eV, is highest (0.74) at +1.10 eV. Within 1.5 eV of the Fermi level it is lowest (0.31) at −1.00 eV.", "The rest of the states lies in shells that aren't named, such as most elements' outer s, or in no orbital, as between the atoms. At the Fermi level it is so large that the named shells are a poor description. Most metals' empty p shells aren't projected on, so their neighbours' counts and shares take in part of that weight."]}, "run_times": {"this_property": ["Our DFT code, r²SCAN single point with density of states, 2 runs (18 atoms, 243 k-points, 867-point k-mesh for the density of states): 93 to 96 s each on 16 vCPUs (Intel Xeon).", "Of these, the runs added for the analysis of the shells (methods run: r²SCAN) used 26 vCPU-minutes.", "Of these, the runs added for the analysis of the Fermi level (methods run: r²SCAN) used 25 vCPU-minutes.", "A calculation may also rest on runs that weren't added for it."]}}